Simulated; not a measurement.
{"formula": "TaCl5", "space_group": "C2/m", "property": "relaxed structure and ground state", "method": {"name": "PBEsol", "program": "VASP 6.6.1", "in_general": "The crystal is relaxed with density functional theory in VASP, a plane-wave PAW code, using PBEsol, a GGA functional, with spin. DFT starts from a learned potential's guess (PET-MAD or PET-OMat) where that lies near the starting structure, and from the starting structure too where the guess goes far. A few collinear magnetic orders are tried wherever a moment survives, and the relaxation keeps the starting symmetry unless such an order lowers it. All this is at 0 K, for perfectly ordered crystals, without zero-point energy, spin–orbit coupling, a Hubbard U or long-range dispersion forces. VASP gives the energies, forces and stresses, and our own optimiser moves the atoms and the cell, with the stress corrected for the finite cutoff."}, "values": {"volume_Å3_per_atom": 29.64, "density_g_per_cm3": 3.34, "formation_energy_eV_per_atom": -1.4, "band_gap_eV": 2.82, "least_direct_gap_eV": 2.84, "magnetic_order": "none"}, "structure": {"cell": {"a": 19.279, "b": 18.212, "c": 6.078, "beta": 90.6}, "sites": [["Ta", "4g", 0, 0.1076, 0], ["Ta", "8j", 0.1669, 0.3924, 0.4791], ["Cl", "4i", 0.0485, 0, 0.2162], ["Cl", "4i", 0.2846, 0, 0.7339], ["Cl", "4i", 0.3817, 0, 0.3083], ["Cl", "8j", 0.053, 0.1859, 0.2367], ["Cl", "8j", 0.0702, 0.4046, 0.2557], ["Cl", "8j", 0.0968, 0.0953, 0.7833], ["Cl", "8j", 0.1139, 0.3142, 0.7124], ["Cl", "8j", 0.2199, 0.3141, 0.246], ["Cl", "8j", 0.2363, 0.0953, 0.2978]], "relaxed_in": "PBEsol", "starting_structure": "a measured one from the Crystallography Open Database", "before_relaxation": {"space_group": "C2/m", "cell": {"a": 18.278, "b": 17.766, "c": 5.85, "beta": 90.62}, "sites": [["Ta", "4g", 0, 0.1106, 0], ["Ta", "8j", 0.1667, 0.3893, 0.4772], ["Cl", "4i", 0.052, 0, 0.225], ["Cl", "4i", 0.2806, 0, 0.7446], ["Cl", "4i", 0.3858, 0, 0.3014], ["Cl", "8j", 0.056, 0.1915, 0.2408], ["Cl", "8j", 0.0651, 0.4019, 0.244], ["Cl", "8j", 0.1021, 0.0974, 0.7735], ["Cl", "8j", 0.1109, 0.3089, 0.7155], ["Cl", "8j", 0.2226, 0.3087, 0.2389], ["Cl", "8j", 0.2316, 0.0976, 0.2893]]}}, "measured": ["Measured at 193 K: a = 18.278 Å, b = 17.766 Å, c = 5.850 Å and β = 90.62° (Rabe and Müller, Zeitschrift für Kristallographie - New Crystal Structures 215, 1, 2000; COD 8101222). The relaxed volume is 12.3% larger. In the measured cell, the relaxed fractional coordinates put every atom within 0.13 Å of its measured place."], "notes_on_the_results": {"notes": ["Relaxed TaCl₅: space group C2/m, 36 atoms in the primitive cell, 29.64 Å³ per atom, 3.34 g/cm³", "Neighbours: Ta1 and Ta2 have 6 Cl at 2.26 to 2.53 Å [TaCl₆ octahedron, uneven bonds, angles 79 to 102°]. Cl1, Cl2 and Cl3 have 2 Ta at 2.53 Å (101° apart). Cl4, Cl5, Cl6, Cl7, Cl8 and Cl9 have 1 Ta at 2.26 to 2.31 Å. The shortest Ta–Ta distance is 3.92 Å.", "The strongest bonds, judged by their lengths, form separate Ta₂Cl₁₀ groups, and the shortest contact between those is Cl–Cl at 3.79 Å.", "Formation energy: −1.400 eV per atom, from bcc Ta (space group Im-3m) and Cl₂ molecules.", "Magnetism: no moments survive from a start with parallel spins.", "Band gap (PBEsol): 2.82 eV, indirect, from Γ to the zone-boundary point k = (1, 0, 0). The least direct gap is 2.84 eV, at Γ. Here k is in the reciprocal axes of the conventional cell."]}, "run_times": {"this_calculation": ["The learned potential PET-MAD, first guess at the structure, which DFT may not use (36 atoms): 17 s on 4 vCPUs (AMD EPYC).", "VASP, PBEsol single point (36 atoms, 4 k-points, spin-polarised, light settings): 2.8 min on 32 vCPUs (AMD EPYC).", "The learned potential PET-OMat, finite-difference Hessian to precondition DFT's relaxation, 2 runs (36 atoms): 14 s each on 4 vCPUs (AMD EPYC).", "VASP, PBEsol relaxation, 2 runs (36 atoms): 7.8 min (4 k-points, 6 steps) and 11 min (24 k-points, 3 steps) on 32 vCPUs (AMD EPYC).", "VASP, PBEsol single point with band energies (36 atoms, 12 k-points, bands at 44 k-points): 9.6 min on 32 vCPUs (AMD EPYC).", "Together these used 17 vCPU-hours."]}}